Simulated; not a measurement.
{"formula": "CaYCu4Si4", "space_group": "P4/mmm", "property": "orbital make-up of the electronic states", "method": {"name": "r²SCAN, with Löwdin's projections of the states", "program": "our DFT code", "known_error": "In our tests on 61 crystals, our DFT code and VASP agreed within 0.05 eV on a centre and 1 point on a share nine times in ten, but another choice of orbitals often changes a share by 10 to 60% of itself, and typically moves a centre by 0.1 eV, or by 0.3 for an early metal's d and 0.7 for a metal's p."}, "notes": ["Our DFT code projects the states on free atoms' orbitals, made orthogonal by Löwdin's method, and our own script averages over energy, so counts and shares are approximate.", "A shell's centre is the mean energy of the middle 80% of its filled states, over all its element's atoms, and its marks are the means around their 10% and 90% points. Its count includes its share of the bonds, so a formally empty shell has one too.", "Energies are from the Fermi level, and states are counted down to −12 eV, or −17 for Y 4d and Si 3p. A shell may have gaps between its marks, so its centre is a mean and needn't be a level. Weight in a distant band can pull a mark far out, and the centre too.", "Densities of states are of both spins, and are converged to about 5%, except beside narrow peaks and in dips. Those at the Fermi level are averaged over about 0.1 eV, so beside a steep edge they take in its tail.", "The rest of the states lies in shells that aren't named, such as most elements' outer s, or in no orbital, as between the atoms. Most metals' empty p shells aren't projected on, so their neighbours' counts and shares take in part of that weight.", "The empty d shell of Ca is projected on for the shares, and not for the counts.", "The d shells of Ca and Y are wide enough to take in part of the neighbours' states, so their weight in the filled states and at the Fermi level can be too high."], "values": {"filled_shells": {"Y 4d": {"electrons_per_atom": 2.3, "centre_eV": -2.9, "lower_mark_eV": -8.2, "upper_mark_eV": -0.5}, "Cu 3d": {"electrons_per_atom": 9.7, "centre_eV": -3.74, "lower_mark_eV": -4.8, "upper_mark_eV": -2.5}, "Si 3p": {"electrons_per_atom": 3.4, "centre_eV": -3.4, "lower_mark_eV": -6.6, "upper_mark_eV": -0.8}}, "states_at_the_fermi_level_per_eV_per_atom": 0.24, "mean_states_per_eV_per_atom_in_ranges_from_the_fermi_level": {"−1.5 to 0 eV": 0.41, "−0.3 to 0 eV": 0.25, "0 to 0.3 eV": 0.24, "0 to 1.5 eV": 0.2}, "shares_at_the_fermi_level_percent": {"Si 3p": 48, "Cu 3d": 16, "Y 4d": 14, "Ca 3d": 8, "the rest": 14}, "states_at_the_fermi_level_per_eV_per_atom_of_its_element": {"Ca 3d": 0.2, "Y 4d": 0.34, "Cu 3d": 0.095, "Si 3p": 0.29}}, "structure": {"cell": {"a": 3.989, "c": 9.918}, "sites": [["Ca", "1a", 0, 0, 0], ["Y", "1d", 0.5, 0.5, 0.5], ["Cu", "4i", 0, 0.5, 0.251], ["Si", "2g", 0, 0, 0.3819], ["Si", "2h", 0.5, 0.5, 0.1196]], "relaxed_in": "r²SCAN", "starting_structure": "a calculated one, made by putting other elements into a structure from the Materials Project or the Crystallography Open Database and relaxing it with the learned potential PET-OMat"}, "ground_state": {"method": "r²SCAN", "program": "our DFT code", "energy_above_hull_meV_per_atom": 0, "magnetic_order": "none"}, "notes_on_the_results": {"notes": ["Within 1.5 eV of the Fermi level the density of states, per eV and atom and averaged over about 0.1 eV, is highest (0.60) at the lower end of that range. Within 1.5 eV of the Fermi level it is lowest (0.12) at +1.05 eV."]}, "run_times": {"this_property": ["Our DFT code, r²SCAN single point with density of states, 2 runs (10 atoms, 324 k-points, 2,023-point k-mesh for the density of states): 14 to 15 s each on 16 vCPUs (AMD EPYC).", "Of these, the runs added for the analysis of the shells (methods run: r²SCAN) used 4.0 vCPU-minutes.", "Of these, the runs added for the analysis of the Fermi level (methods run: r²SCAN) used 3.7 vCPU-minutes.", "A calculation may also rest on runs that weren't added for it."]}}